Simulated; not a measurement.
{"material": "TiN(001) on SiO₂(111) (α-cristobalite structure)", "family": "metal films on oxides and halides", "design": {"metal": "TiN(001)", "substrate": "cristobalite-SiO2(111)"}, "interface": "TiN(001) on SiO₂(111) (α-cristobalite structure)", "metal_structure": "rock salt", "model": "A clean film on a clean face, at 0 K. It is strained to a common cell with at least six of its atoms to a layer, and never to a smaller one or a multiple of that, even where the two lattices match, so it usually meets the face at many different sites. The work of adhesion is the work to part them, or twice the metal's surface energy if that is less. The contact angle follows from it by the Young–Dupré equation.", "method": "r²SCAN+rVV10 with PAW, in the DFT code. The learned potential PET-MAD searched for the face's reconstruction and the film's placing, and DFT relaxed the lowest that it found, with the ceramic's lower half held and the film's outer layers rigid. There is no dipole correction. The film was laid on two reconstructions. The first is from a search of the face's smallest cell, and the second is the lowest that fits this cell from further searches, of larger cells too. The work is counted from the more stable interface, which is the first, to the lower of the two bare slabs and of the two free films. The structures, the distances and the work before the sides relax are that interface's. Each material's crystal, the ceramic's surface energy and the metal's were calculated once beforehand, and aren't among this design's timed runs. The crystals are from the DFT code, and a surface energy whose method isn't given above is from the DFT code.", "check_against_measurements": {"summary": "The work of adhesion was compared with published wetting, mostly read at second hand (Harding 1970, Ogino 1973, Li 1992, Gladkikh 2015, and others). Nearly all is of liquid drops, whose works were divided by 0.78, the median ratio of the liquids' measured tensions to the calculated surface energies. On 46 pairs, changes were 0.73 J/m² off, against 0.84 for predicting none, but changes of substrate alone were no better than predicting none, and Fe, Co and Ni on silica came out about 1 J/m² too low. So the least change is supported only for a change of metal. A single contact angle, fitted to all pairs, does better, at 0.60. Pairs that reacted in the laboratory were left out, though some are allowed here, such as Ti on MgO. The angle was not scored, and the height and the barrier are unchecked. Three pairs that were found later, on Y₂O₃ and BaTiO₃, were missed by 0.4 to 0.6 J/m², and leave those figures nearly as they are. Only 16 of the listed crystals were compared, so the rest are unchecked, as are films of Sb, Bi and compounds.", "properties": {"work of adhesion": {"bar": "missed, with an error in a change of 0.73 J/m² where at most 0.45 was allowed, and 73% of signs right where 80% were needed", "least_change_taken_as_resolved": "0.8 J/m²"}}, "failed": {"a work of adhesion's change between two substrates": "an error in a change of 0.68 J/m², against a bar of 0.45 and 0.60 for predicting no change"}}, "warnings": ["To fit the cell, the film is strained by over 7% in one direction, far more than a thick film would hold. The work to part is that strained film's, while the metal's surface energy, which sets the contact angle and caps the work of adhesion, is the unstrained one.", "The film is perfectly ordered, and none of its elements is let gather at a face. Its contact angle is only formal."], "caution": "Some of these results are doubtful; see the notes after them.", "work_of_adhesion_J_per_m2": 0.82, "work_to_part_J_per_m2": 0.82, "work_to_part_before_sides_relax_J_per_m2": 2.21, "work_to_part_by_PET_MAD_J_per_m2": null, "given_back_as_sides_relax_J_per_m2": null, "contact_angle_degrees": 123, "metal_surface_energy_J_per_m2": 1.78, "ceramic_surface_energy_mean_of_both_faces_J_per_m2": null, "first_layer_above_highest_ceramic_atom_angstrom": 2.04, "first_layer_to_nearest_ceramic_atom": {"N–Si": {"least_angstrom": 1.73, "mean_angstrom": 3.15, "film_atoms": 6, "film_atoms_near_the_least": 1, "near_means_within_angstrom": 0.35}, "N–O": {"least_angstrom": 2.62, "mean_angstrom": 2.9, "film_atoms": 6, "film_atoms_near_the_least": 3, "near_means_within_angstrom": 0.35}, "Ti–Si": {"least_angstrom": 2.84, "mean_angstrom": 3.33, "film_atoms": 6, "film_atoms_near_the_least": 2, "near_means_within_angstrom": 0.35}, "Ti–O": {"least_angstrom": 2.12, "mean_angstrom": 2.97, "film_atoms": 6, "film_atoms_near_the_least": 3, "near_means_within_angstrom": 0.35}}, "in_the_top_angstrom_of_a_cell_of_the_bare_face": "3 O and 1 Si, for the reconstruction under the film", "area_angstrom2": 52.5, "film_principal_strains": [0.0548, -0.0705], "angle_as_laid_between_film_shortest_in_plane_bond_and_face_shortest_repeat_degrees": 17.4, "k_mesh": [4, 4, 1], "electron_barrier_with_HSE06_edges_eV": 3.17, "ceramic_HSE06_gap_on_its_mesh_eV": 7.63, "barrier_range_over_the_middle_atoms_eV": 0.63, "barrier_definition": "The bulk's HSE06 conduction edge, lined up on the electrostatic potential at the slab's middle atoms, less the slab's r²SCAN+rVV10 Fermi level. The range is the span of those atoms' line-ups. That span is between single sites of a thin, relaxed slab, and isn't the mean's error. In 173 test designs the innermost atoms alone moved the mean by at most about 0.25 eV.", "crystals": ["SiO₂ is indexed in P41212, with a = 4.897 Å, c = 6.746 Å, as DFT relaxed it. It started from the Crystallography Open Database's entry 9009686, which PET-MAD relaxed first."], "structure_relaxed_by_PET_MAD": {"cell_angstrom": [[6.925, 0.0, 0.0], [-3.463, 7.583, 0.0], [0.0, 0.0, 31.122]], "elements": ["Si", "O", "O", "O", "Si", "O", "O", "O", "Si", "O", "Si", "O", "Si", "O", "O", "O", "Si", "O", "O", "O", "Si", "O", "Si", "O", "Si", "O", "O", "O", "Si", "O", "O", "O", "Si", "O", "Si", "O", "Si", "O", "O", "O", "Si", "O", "O", "O", "Si", "O", "Si", "O", "Ti", "Ti", "Ti", "Ti", "Ti", "Ti", "N", "N", "N", "N", "N", "N", "Ti", "Ti", "Ti", "Ti", "Ti", "Ti", "N", "N", "N", "N", "N", "N", "Ti", "Ti", "Ti", "Ti", "Ti", "Ti", "N", "N", "N", "N", "N", "N", "Ti", "Ti", "Ti", "Ti", "Ti", "Ti", "N", "N", "N", "N", "N", "N"], "positions_angstrom": [[4.87, 2.553, 6.587], [4.514, 3.784, 5.529], [-0.776, 6.009, 5.5], [5.914, 1.303, 6.311], [-2.127, 5.378, 5.773], [3.436, 1.876, 6.882], [-1.386, 3.483, 7.754], [3.511, 6.26, 6.253], [6.654, 0.058, 7.12], [1.288, 3.142, 7.768], [2.195, 1.812, 7.914], [1.179, 0.565, 7.672], [0.019, 3.789, 8.517], [0.3, 5.366, 8.651], [2.214, 7.22, 8.347], [2.909, 1.812, 9.36], [1.39, 6.3, 9.413], [-0.203, 3.077, 9.958], [2.387, 5.367, 10.265], [0.516, 7.231, 10.412], [3.456, 1.141, 10.718], [4.715, 4.555, 10.861], [-1.303, 3.244, 11.119], [4.715, 1.932, 11.377], [3.463, 5.339, 11.508], [-2.871, 6.77, 11.919], [2.299, 1.15, 11.823], [-0.484, 3.409, 12.527], [1.493, 0.172, 12.809], [2.607, 4.772, 12.751], [-0.956, 6.992, 13.8], [0.448, 1.086, 13.617], [0.023, 2.616, 13.828], [1.221, 6.034, 14.804], [2.088, 4.775, 14.29], [1.235, 3.418, 14.517], [-0.262, 6.806, 15.264], [4.046, 0.61, 15.805], [5.724, 2.475, 14.889], [3.514, 4.559, 15.075], [5.141, 1.698, 16.153], [-0.895, 5.329, 15.94], [6.248, 0.84, 17.088], [4.708, 3.149, 17.023], [4.583, 4.682, 16.247], [1.809, 0.09, 16.183], [-2.783, 7.445, 17.237], [3.765, 5.795, 17.24], [5.353, 9.566, 19.384], [9.273, 8.292, 19.315], [4.13, 12.037, 19.401], [8.209, 10.785, 19.267], [3.06, 14.566, 19.378], [6.971, 13.228, 19.317], [4.482, 7.652, 18.951], [4.987, 13.933, 19.227], [3.314, 10.161, 19.284], [7.323, 8.888, 19.215], [2.154, 12.691, 19.276], [6.146, 11.405, 19.236], [7.35, 8.895, 21.39], [4.426, 7.617, 21.431], [6.194, 11.42, 21.402], [3.267, 10.134, 21.388], [5.033, 13.953, 21.394], [2.101, 12.678, 21.386], [5.31, 9.513, 21.373], [9.351, 8.251, 21.373], [4.149, 12.045, 21.385], [8.196, 10.784, 21.371], [2.997, 14.578, 21.37], [7.034, 13.314, 21.381], [5.307, 9.52, 23.509], [9.347, 8.256, 23.509], [4.153, 12.047, 23.509], [8.193, 10.783, 23.509], [2.999, 14.575, 23.509], [7.038, 13.311, 23.509], [4.442, 7.624, 23.51], [5.019, 13.943, 23.51], [3.287, 10.151, 23.51], [7.327, 8.888, 23.51], [2.133, 12.679, 23.51], [6.173, 11.415, 23.51], [7.327, 8.888, 25.622], [4.442, 7.624, 25.622], [6.173, 11.415, 25.622], [3.287, 10.151, 25.622], [5.019, 13.943, 25.622], [2.133, 12.679, 25.622], [5.307, 9.52, 25.622], [9.347, 8.256, 25.622], [4.153, 12.047, 25.622], [8.193, 10.783, 25.622], [2.999, 14.575, 25.622], [7.038, 13.311, 25.622]]}, "structure_relaxed_by_DFT": {"cell_angstrom": [[6.925, 0.0, 0.0], [-3.463, 7.583, 0.0], [0.0, 0.0, 31.122]], "elements": ["Si", "O", "O", "O", "Si", "O", "O", "O", "Si", "O", "Si", "O", "Si", "O", "O", "O", "Si", "O", "O", "O", "Si", "O", "Si", "O", "Si", "O", "O", "O", "Si", "O", "O", "O", "Si", "O", "Si", "O", "Si", "O", "O", "O", "Si", "O", "O", "O", "Si", "O", "Si", "O", "Ti", "Ti", "Ti", "Ti", "Ti", "Ti", "N", "N", "N", "N", "N", "N", "Ti", "Ti", "Ti", "Ti", "Ti", "Ti", "N", "N", "N", "N", "N", "N", "Ti", "Ti", "Ti", "Ti", "Ti", "Ti", "N", "N", "N", "N", "N", "N", "Ti", "Ti", "Ti", "Ti", "Ti", "Ti", "N", "N", "N", "N", "N", "N"], "positions_angstrom": [[4.87, 2.553, 6.587], [4.514, 3.784, 5.529], [-0.776, 6.009, 5.5], [5.914, 1.303, 6.311], [-2.127, 5.378, 5.773], [3.436, 1.876, 6.882], [-1.386, 3.483, 7.754], [3.511, 6.26, 6.253], [6.654, 0.058, 7.12], [1.288, 3.142, 7.768], [2.195, 1.812, 7.914], [1.179, 0.565, 7.672], [0.019, 3.789, 8.517], [0.3, 5.366, 8.651], [2.214, 7.22, 8.347], [2.909, 1.812, 9.36], [1.39, 6.3, 9.413], [-0.203, 3.077, 9.958], [2.387, 5.367, 10.265], [0.516, 7.231, 10.412], [3.456, 1.141, 10.718], [4.715, 4.555, 10.861], [-1.303, 3.244, 11.119], [4.715, 1.932, 11.377], [3.463, 5.339, 11.508], [-2.874, 6.778, 11.886], [2.287, 1.154, 11.801], [-0.469, 3.412, 12.508], [1.491, 0.169, 12.797], [2.595, 4.77, 12.735], [-0.947, 6.972, 13.754], [0.448, 1.084, 13.597], [0.016, 2.611, 13.822], [1.22, 6.038, 14.794], [2.079, 4.775, 14.285], [1.226, 3.414, 14.512], [-0.288, 6.804, 15.251], [4.03, 0.607, 15.794], [5.695, 2.458, 14.841], [3.511, 4.544, 15.041], [5.126, 1.701, 16.13], [-0.904, 5.31, 15.899], [6.256, 0.854, 17.026], [4.701, 3.149, 16.98], [4.569, 4.68, 16.227], [1.789, 0.065, 16.115], [-2.785, 7.447, 17.203], [3.755, 5.794, 17.197], [5.383, 9.579, 19.346], [9.263, 8.304, 19.292], [4.131, 12.041, 19.358], [8.221, 10.79, 19.263], [3.088, 14.57, 19.341], [6.957, 13.214, 19.295], [4.491, 7.664, 18.883], [5.013, 13.941, 19.21], [3.318, 10.163, 19.27], [7.323, 8.888, 19.193], [2.156, 12.698, 19.257], [6.153, 11.407, 19.219], [7.36, 8.901, 21.352], [4.43, 7.62, 21.415], [6.196, 11.425, 21.365], [3.28, 10.14, 21.368], [5.039, 13.955, 21.363], [2.11, 12.688, 21.362], [5.316, 9.517, 21.334], [9.357, 8.256, 21.338], [4.154, 12.049, 21.344], [8.201, 10.791, 21.341], [3.003, 14.586, 21.328], [7.039, 13.32, 21.35], [5.312, 9.523, 23.469], [9.352, 8.26, 23.469], [4.158, 12.051, 23.469], [8.197, 10.787, 23.469], [3.003, 14.578, 23.469], [7.043, 13.315, 23.469], [4.446, 7.628, 23.469], [5.023, 13.946, 23.469], [3.292, 10.155, 23.469], [7.332, 8.892, 23.469], [2.138, 12.683, 23.469], [6.177, 11.419, 23.469], [7.332, 8.892, 25.582], [4.446, 7.628, 25.582], [6.177, 11.419, 25.582], [3.292, 10.155, 25.582], [5.023, 13.946, 25.582], [2.138, 12.683, 25.582], [5.312, 9.523, 25.582], [9.352, 8.26, 25.582], [4.158, 12.051, 25.582], [8.197, 10.787, 25.582], [3.003, 14.578, 25.582], [7.043, 13.315, 25.582]]}, "notes_on_the_results": {"warnings": ["The film lies on a reconstruction that, when bare, is 0.61 J/m² above the other. The work to part assumes that the face has time to rebuild as it's bared, and would be 1.43 J/m² if it hadn't. A film that is laid cold may stay on the lower reconstruction, where it takes 0.59 J/m² to part.", "The face's reconstructions come from short searches, so the film or the bare face may prefer yet another."], "why_null": "work_to_part_by_PET_MAD_J_per_m2 and given_back_as_sides_relax_J_per_m2 weren't calculated for the slabs that give the work to part. Values of ceramic_surface_energy_mean_of_both_faces_J_per_m2 that aren't known to be sound are left out."}, "run_times": ["search of a film's placings with PET-MAD (96 atoms): 82 s on 16 vCPUs (AMD EPYC).", "r²SCAN+rVV10 relaxation of a slab, 5 runs (48 to 96 atoms): 40 to 191 s each on 16 vCPUs (AMD EPYC).", "r²SCAN+rVV10 single point of a bare slab, 2 runs (48 atoms): 25 to 33 s each on 16 vCPUs (Intel Xeon).", "r²SCAN+rVV10 single point of a bare film in the DFT code, 2 runs (48 atoms): 26 to 62 s each on 16 vCPUs (AMD EPYC, Intel Xeon).", "r²SCAN+rVV10 single point of a joined cell, 2 runs (96 atoms): 70 to 96 s each on 16 vCPUs (Intel Xeon).", "r²SCAN+rVV10 single point of a crystal (12 atoms): 40 s on 16 vCPUs (Intel Xeon).", "HSE06 single point of a crystal (12 atoms): 16 s on 16 vCPUs (Intel Xeon).", "search of a film's placings with PET-MAD (96 atoms): 82 s on 16 vCPUs (Intel Xeon).", "r²SCAN+rVV10 relaxation of a joined cell (96 atoms): 176 s on 16 vCPUs (Intel Xeon).", "r²SCAN+rVV10 relaxation of a bare slab, 2 runs (48 atoms): 43 to 126 s each on 16 vCPUs (AMD EPYC, Intel Xeon).", "r²SCAN+rVV10 relaxation of a bare film in the DFT code, 2 runs (48 atoms): 109 to 153 s each on 16 vCPUs (Intel Xeon)."]}